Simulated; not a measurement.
{"formula": "LaMg3Ni8", "space_group": "R3m", "property": "relaxed structure and formation energy", "method": {"name": "r²SCAN", "program": "dft", "known_error": "On magnetic metals in our tests, it missed measured formation enthalpies by 0.08 eV per atom and volumes by 2% on average. Its competing phases and elements may have used any of our builds. Put on one zero, their energies agreed within 0.13 meV per atom in nine of ten, but about one magnetic run in fifty ended in another state."}, "notes": ["A learned potential took the relaxation's first steps, and DFT finished it. No distortion of lower symmetry was looked for, except any that an order of spins or orbitals brings, so the crystal may be unstable against one.", "The hull is built from a list of measured and predicted phases of these elements, in the same method. Most of those were relaxed by a learned potential and then loosely by DFT, which in a few left the potential's cell as it was.", "In our tests the cohesive energies of 22 transition metals missed by 0.4 eV per atom on average, and a compound carries its elements' errors in proportion.", "The states at the Fermi level are averaged over about 0.1 eV.", "A label such as Mg1 counts that element's sites, in the structure's order.", "The formation energy is relative to double hcp La, hcp Mg and ferromagnetic fcc Ni.", "Our list of phases has no other structure of this formula, so none was compared."], "caution": "Some of these results are doubtful; see the notes after them.", "values": {"formation_energy_eV_per_atom": -0.188, "energy_above_hull_meV_per_atom": 16, "cohesive_energy_eV_per_atom": 4.05, "band_gap_eV": 0.0, "states_at_fermi_level_per_eV_per_atom": 0.77, "unenhanced_sommerfeld_coefficient_mJ_per_K2_per_mol_of_atoms": 1.82, "density_g_per_cm3": 6.83, "volume_Å3_per_atom": 13.81, "magnetic_order": "ferromagnetic", "kind_of_order_is_decided_in_this_method": false, "net_moment_μB_per_formula_unit": 1.7, "dimensions_of_bonding": 3, "is_polar": true, "nearest_neighbours_Å": {"Ni–Ni": 2.39, "Mg–Ni": 2.71, "La–Ni": 2.86}, "neighbours": {"La": "12 Ni (3 at 2.86, 6 at 2.90 and 3 at 2.99 Å) and 4 Mg (3 at 3.10 and 1 at 3.13 Å)", "Mg1": "12 Ni (3 at 2.71, 3 at 2.83 and 6 at 2.88 Å), 3 Mg at 2.92 Å and 1 La at 3.13 Å", "Mg2": "12 Ni (3 at 2.74, 3 at 2.84 and 6 at 2.87 Å) and 4 Mg (1 at 2.82 and 3 at 2.92 Å)", "Mg3": "12 Ni (6 at 2.76, 3 at 2.91 and 3 at 3.24 Å), 1 Mg at 2.82 Å and 3 La at 3.10 Å", "Ni1": "6 Ni (3 at 2.49 and 3 at 2.56 Å), 3 La at 2.86 Å and 3 Mg at 2.91 Å [icosahedron]", "Ni2": "6 Ni at 2.40 Å and 6 Mg (3 at 2.83 and 3 at 2.84 Å) [icosahedron]", "Ni3": "6 Ni at 2.40 to 2.56 Å, 4 Mg (1 at 2.74, 2 at 2.88 and 1 at 3.24 Å) and 2 La at 2.90 Å [icosahedron]", "Ni4": "6 Ni at 2.39 to 2.49 Å, 5 Mg (1 at 2.71, 2 at 2.76 and 2 at 2.87 Å) and 1 La at 2.99 Å [icosahedron]"}, "lowest_mixture_of_other_formulas": [{"formula": "MgNi2", "space_group": "P6_3/mmc", "share_of_atoms": 0.5, "formation_energy_eV_per_atom": -0.167, "structure_is_from": "the Materials Project"}, {"formula": "LaMgNi4", "space_group": "F-43m", "share_of_atoms": 0.5, "formation_energy_eV_per_atom": -0.241, "structure_is_from": "the Materials Project"}], "energy_above_that_mixture_meV_per_atom": 16}, "structure": {"cell": {"a": 4.862, "c": 24.281}, "sites": [["La", "3a", 0, 0, 0], ["Mg", "3a", 0, 0, 0.129], ["Mg", "3a", 0, 0, 0.4958], ["Mg", "3a", 0, 0, 0.612], ["Ni", "3a", 0, 0, 0.3103], ["Ni", "3a", 0, 0, 0.8119], ["Ni", "9b", 0.1657, 0.8343, 0.3988], ["Ni", "9b", 0.1693, 0.8307, 0.8917]], "relaxed_in": "r²SCAN", "before_relaxation": {"source": "a calculated one from the Alexandria database", "space_group": "R3m", "cell": {"a": 4.92, "c": 24.372}, "sites": [["La", "3a", 0, 0, 0], ["Mg", "3a", 0, 0, 0.1291], ["Mg", "3a", 0, 0, 0.4959], ["Mg", "3a", 0, 0, 0.6127], ["Ni", "3a", 0, 0, 0.3105], ["Ni", "3a", 0, 0, 0.8119], ["Ni", "9b", 0.1659, 0.8341, 0.3983], ["Ni", "9b", 0.1689, 0.8311, 0.8921]]}}, "notes_on_the_results": {"notes": ["The relaxed crystal is itself among the listed phases, one from Alexandria.", "The magnetic order is undecided, since the lowest states are too close to rank with confidence. DFT often gives a metal weak moments that the real one lacks, so this one's may not be real."]}, "run_times": {"relaxation_and_ground_state": ["The learned potential PET-OMat, first guess at the structure, which DFT may not use (12 atoms): 8 s on 4 vCPUs (AMD EPYC).", "r²SCAN single point, 8 runs (12 atoms): from 16 s (64 k-points, spin-polarised) to 41 s (256 k-points, spin-polarised, light settings) on 4 vCPUs (AMD EPYC), summing to 4.2 min.", "r²SCAN single point, 2 runs (12 atoms, spin-polarised): 24 s (500 k-points) and 31 s (256 k-points, light settings) on 16 vCPUs (AMD EPYC).", "r²SCAN relaxation (12 atoms, 256 k-points, spin-polarised, 5 steps): 22 s on 16 vCPUs (AMD EPYC).", "r²SCAN single point with band energies (12 atoms, 500 k-points, bands at 154 k-points, spin-polarised): 42 s on 16 vCPUs (AMD EPYC).", "Together these used 49 vCPU-minutes."]}}